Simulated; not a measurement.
{"formula": "FeNi", "space_group": "C2/m", "property": "Bader charges", "method": {"name": "r²SCAN, with Bader's analysis of the density", "program": "our DFT code", "known_error": "In our tests on over 100 crystals, our DFT code's and VASP's mean charges of an element differed by 0.01 e in the median, and by about 0.3 e at most, in perchlorates, where our DFT code's match a calculation with all the electrons."}, "notes": ["A Bader charge is not an oxidation state: in a salt it's usually smaller, and in an alloy it also counts how the atoms share the space.", "Our own script averages the atoms' charges, and gives any maximum of the density on a bond between two like atoms of a non-metal or metalloid to those atoms.", "Electrons between the atoms, as in an electride, count as an atom's unless the density has a maximum there.", "The remaining notes are on the crystal's structure and ground state.", "r²SCAN puts the magnetic metals Cr, Fe and Co too low in energy beside many of their compounds, so one that has been made can seem unstable, most of all where that element is among its competing phases.", "r²SCAN can give a metal moments that are too large, or that the real one lacks, and can choose the wrong order."], "caution": "The crystal's structure or ground state is in some doubt; see the notes after the results.", "values": {"mean_charges_e": {"Fe": 0.28, "Ni": -0.28}, "mean_basin_volumes_Å3": {"Fe": 10.8, "Ni": 11.6}}, "structure": {"cell": {"a": 9.332, "b": 2.499, "c": 4.335, "beta": 117.24}, "sites": [["Fe", "4i", 0.1199, 0, 0.2841], ["Ni", "4i", 0.3715, 0, 0.2109]], "relaxed_in": "r²SCAN", "starting_structure": "a calculated one from the Alexandria database"}, "ground_state": {"method": "r²SCAN", "program": "our DFT code", "energy_above_hull_meV_per_atom": 80, "magnetic_order": "ferromagnetic"}, "notes_on_the_results": {"notes": ["The remaining notes are on the crystal's structure and ground state.", "The crystal lies 80 meV per atom above another structure of this formula, a measured one (COD 9010017) in space group P4/mmm."]}, "run_times": {"this_property": ["Our DFT code, r²SCAN single point with Bader charges (4 atoms, 5,292 k-points, spin-polarised): 89 s on 16 vCPUs (Intel Xeon)."]}}